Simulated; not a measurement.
{"formula": "CrRh8Pt2", "space_group": "C2/m", "property": "orbital make-up of the electronic states", "method": {"name": "r²SCAN, with Löwdin's projections of the states", "program": "our DFT code", "known_error": "In our tests on 61 crystals, our DFT code and VASP agreed within 0.05 eV on a centre and 1 point on a share nine times in ten, but another choice of orbitals often changes a share by 10 to 60% of itself, and typically moves a centre by 0.1 eV, or by 0.3 for an early metal's d and 0.7 for a metal's p."}, "notes": ["Our DFT code projects the states on free atoms' orbitals, made orthogonal by Löwdin's method, and our own script averages over energy, so counts and shares are approximate.", "A shell's centre is the mean energy of the middle 80% of its filled states, over all its element's atoms, and its marks are the means around their 10% and 90% points. Its count includes its share of the bonds, so a formally empty shell has one too.", "Energies are from the Fermi level, and states are counted down to −12 eV, or −17 for Cr 3d. A shell may have gaps between its marks, so its centre is a mean and needn't be a level. Weight in a distant band can pull a mark far out, and the centre too.", "Densities of states are of both spins, and are converged to about 5%, except beside narrow peaks and in dips. Those at the Fermi level are averaged over about 0.1 eV, so beside a steep edge they take in its tail.", "The rest of the states lies in shells that aren't named, such as most elements' outer s, or in no orbital, as between the atoms. Most metals' empty p shells aren't projected on, so their neighbours' counts and shares take in part of that weight.", "These states are calculated without spin–orbit coupling, which would split Pt 5d.", "The remaining notes are on the crystal's structure and ground state.", "r²SCAN puts the magnetic metals Cr, Fe and Co too low in energy beside many of their compounds, so one that has been made can seem unstable, most of all where that element is among its competing phases.", "r²SCAN can give a metal moments that are too large, or that the real one lacks, and can choose the wrong order."], "structure": {"cell": {"a": 13.783, "b": 3.814, "c": 6.043, "beta": 105.2}, "sites": [["Cr", "2a", 0, 0, 0], ["Rh", "4i", 0.088, 0, 0.4475], ["Rh", "4i", 0.1792, 0, 0.9108], ["Rh", "4i", 0.3679, 0, 0.8255], ["Rh", "4i", 0.4569, 0, 0.2683], ["Pt", "4i", 0.275, 0, 0.3626]], "relaxed_in": "r²SCAN", "starting_structure": "a calculated one from the Alexandria database"}, "values": {"filled_shells": {"Cr 3d": {"electrons_per_atom": 4.8, "centre_eV": -2.38, "lower_mark_eV": -4.9, "upper_mark_eV": -0.6}, "Rh 4d": {"electrons_per_atom": 8.2, "centre_eV": -3.03, "lower_mark_eV": -5.5, "upper_mark_eV": -0.7}, "Pt 5d": {"electrons_per_atom": 8.8, "centre_eV": -3.83, "lower_mark_eV": -6.0, "upper_mark_eV": -1.0}}, "states_at_the_fermi_level_per_eV_per_atom": 1.09, "mean_states_per_eV_per_atom_in_ranges_from_the_fermi_level": {"−1.5 to 0 eV": 1.25, "−0.3 to 0 eV": 1.09, "0 to 0.3 eV": 1.2, "0 to 1.5 eV": 0.92}, "shares_at_the_fermi_level_percent": {"Rh 4d": 74, "Pt 5d": 13, "Cr 3d": 7, "the rest": 6}, "states_at_the_fermi_level_per_eV_per_atom_of_its_element": {"Cr 3d": 0.81, "Rh 4d": 1.11, "Pt 5d": 0.79}}, "ground_state": {"method": "r²SCAN", "program": "our DFT code", "energy_above_hull_meV_per_atom": 33, "magnetic_order": "ferrimagnetic"}, "notes_on_the_results": {"notes": ["Within 1.5 eV of the Fermi level the density of states, per eV and atom and averaged over about 0.1 eV, is highest (1.46) at +0.55 eV. Within 1.5 eV of the Fermi level it is lowest (0.33) at +1.45 eV."]}, "run_times": {"this_property": ["Our DFT code, r²SCAN single point with density of states (11 atoms, 600 k-points, 3,564-point k-mesh for the density of states, spin-polarised): 2.0 min on 16 vCPUs (AMD EPYC)."]}}